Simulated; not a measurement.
{"formula": "Y3MgRuIr2Zn2", "space_group": "Amm2", "property": "orbital make-up of the electronic states", "method": {"name": "r²SCAN, with Löwdin's projections of the states", "program": "our DFT code", "known_error": "In our tests on 61 crystals, our DFT code and VASP agreed within 0.05 eV on a centre and 1 point on a share nine times in ten, but another choice of orbitals often changes a share by 10 to 60% of itself, and typically moves a centre by 0.1 eV, or by 0.3 for an early metal's d and 0.7 for a metal's p."}, "notes": ["Our DFT code projects the states on free atoms' orbitals, made orthogonal by Löwdin's method, and our own script averages over energy, so counts and shares are approximate.", "A shell's centre is the mean energy of the middle 80% of its filled states, over all its element's atoms, and its marks are the means around their 10% and 90% points. Its count includes its share of the bonds, so a formally empty shell has one too.", "In our tests against measurement (in arXiv:1505.05245 and arXiv:2007.11150), r²SCAN put the d states of Zn and Cd 1.6 to 3.2 eV too high.", "Energies are from the Fermi level, and states are counted down to −12 eV, or −17 for Y 4d and Zn 3d. A shell may have gaps between its marks, so its centre is a mean and needn't be a level. Weight in a distant band can pull a mark far out, and the centre too.", "Densities of states are of both spins, and are converged to about 5%, except beside narrow peaks and in dips. Those at the Fermi level are averaged over about 0.1 eV, so beside a steep edge they take in its tail.", "The rest of the states lies in shells that aren't named, such as most elements' outer s, or in no orbital, as between the atoms. Most metals' empty p shells aren't projected on, so their neighbours' counts and shares take in part of that weight.", "The d shell of Y is wide enough to take in part of the neighbours' states, so its weight in the filled states and at the Fermi level can be too high.", "These states are calculated without spin–orbit coupling, which would split Ir 5d."], "caution": "The crystal's structure or ground state is in some doubt; see the notes after the results.", "values": {"filled_shells": {"Y 4d": {"electrons_per_atom": 2.2, "centre_eV": -2.62, "lower_mark_eV": -4.8, "upper_mark_eV": -0.7}, "Ru 4d": {"electrons_per_atom": 8.0, "centre_eV": -1.69, "lower_mark_eV": -3.4, "upper_mark_eV": -0.8}, "Ir 5d": {"electrons_per_atom": 8.3, "centre_eV": -2.4, "lower_mark_eV": -3.5, "upper_mark_eV": -1.4}, "Zn 3d": {"electrons_per_atom": 9.9, "centre_eV": -7.15, "lower_mark_eV": -7.3, "upper_mark_eV": -7.0}}, "states_at_the_fermi_level_per_eV_per_atom": 0.35, "mean_states_per_eV_per_atom_in_ranges_from_the_fermi_level": {"−1.5 to 0 eV": 0.67, "−0.3 to 0 eV": 0.31, "0 to 0.3 eV": 0.48, "0 to 1.5 eV": 0.64}, "shares_at_the_fermi_level_percent": {"Y 4d": 37, "Ir 5d": 15, "Ru 4d": 14, "Zn 3d": 1, "the rest": 33}, "states_at_the_fermi_level_per_eV_per_atom_of_its_element": {"Y 4d": 0.39, "Ru 4d": 0.45, "Ir 5d": 0.23, "Zn 3d": 0.008}}, "structure": {"cell": {"a": 3.899, "b": 12.443, "c": 7.163}, "sites": [["Y", "2a", 0, 0, 0], ["Y", "4d", 0, 0.2087, 0.3997], ["Mg", "2b", 0.5, 0, 0.3594], ["Ru", "2a", 0, 0, 0.617], ["Ir", "4e", 0.5, 0.1673, 0.1042], ["Zn", "4e", 0.5, 0.1247, 0.7229]], "relaxed_in": "r²SCAN", "starting_structure": "a calculated one from the Open Quantum Materials Database"}, "ground_state": {"method": "r²SCAN", "program": "our DFT code", "energy_above_hull_meV_per_atom": 37, "magnetic_order": "antiferromagnetic", "kind_of_order_is_decided_in_this_method": false}, "notes_on_the_results": {"notes": ["Within 1.5 eV of the Fermi level the density of states, per eV and atom and averaged over about 0.1 eV, is highest (2.06) at the lower end of that range. Within 1.5 eV of the Fermi level it is lowest (0.28) at −0.30 eV.", "The remaining notes are on the crystal's structure and ground state.", "The magnetic order is undecided, since the lowest states are too close to rank with confidence. DFT often gives a metal weak moments that the real one lacks, so this one's may not be real."]}, "run_times": {"this_property": ["Our DFT code, r²SCAN single point with density of states (18 atoms, 135 k-points, 918-point k-mesh for the density of states, spin-polarised): 3.5 min on 16 vCPUs (AMD EPYC)."]}}